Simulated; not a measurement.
{"formula": "TaNbMo4", "space_group": "Cmmm", "property": "Bader charges", "method": {"name": "r²SCAN, with Bader's analysis of the density", "program": "our DFT code", "known_error": "In our tests on over 100 crystals, our DFT code's and VASP's mean charges of an element differed by 0.01 e in the median, and by about 0.3 e at most, in perchlorates, where our DFT code's match a calculation with all the electrons."}, "notes": ["A Bader charge is not an oxidation state: in a salt it's usually smaller, and in an alloy it also counts how the atoms share the space.", "Our own script averages the atoms' charges, and gives any maximum of the density on a bond between two like atoms of a non-metal or metalloid to those atoms.", "Electrons between the atoms, as in an electride, count as an atom's unless the density has a maximum there.", "The values leave out spin–orbit coupling."], "structure": {"cell": {"a": 4.509, "b": 9.629, "c": 4.514}, "sites": [["Ta", "2a", 0, 0, 0], ["Nb", "2c", 0.5, 0, 0.5], ["Mo", "4i", 0, 0.3292, 0], ["Mo", "4j", 0, 0.1705, 0.5]], "relaxed_in": "r²SCAN", "starting_structure": "a calculated one from the Alexandria database"}, "values": {"mean_charges_e": {"Ta": 0.51, "Nb": 0.67, "Mo": -0.29}, "mean_basin_volumes_Å3": {"Ta": 15.7, "Nb": 14.6, "Mo": 16.9}}, "ground_state": {"method": "r²SCAN", "program": "our DFT code", "energy_above_hull_meV_per_atom": 0, "magnetic_order": "none"}, "run_times": {"this_property": ["Our DFT code, r²SCAN single point with Bader charges (6 atoms, 900 k-points): 20 s on 4 vCPUs (AMD EPYC)."]}}